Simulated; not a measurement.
{"formula": "Tl2Ni(SO4)2·6H2O", "space_group": "P2_1/c", "property": "effective masses", "method": {"name": "r²SCAN+U without spin–orbit coupling or phonons, as the bare bands' conductivity masses, averaged over each edge's carriers at 300 K", "program": "The DFT code and BoltzTraP2 26.3.1"}, "notes": ["A carrier's mass is the harmonic mean over directions.", "The distance to the next band is the least at one k-point, among the states within 0.1 eV of the edge.", "A density-of-states mass is that of one band with both spins which would hold as many carriers.", "Spin–orbit coupling on its heavy atoms can change the masses markedly.", "The moments are held in their order, which a real crystal may have lost at 300 K. Another order, even of nearly the same energy, can halve or double a heavy mass.", "These masses can depend strongly on the U, and with the same U two codes differed by a quarter in one of our tests. Real carriers in such a crystal may hop as small polarons, which are left out.", "Coordinates of k are in the reciprocal axes of the conventional cell.", "The remaining notes are on the crystal's structure and ground state.", "In our tests on oxides of divalent Mn or Ni, the gap in r²SCAN with a U was mostly too narrow, by up to 1.8 eV.", "With spin–orbit coupling a gap in r²SCAN+U is usually too narrow, so it needn't be nearer the real one than the gap without.", "r²SCAN+U can choose the wrong magnetic order, or give one to a crystal that really has none."], "caution": "Some of these results are doubtful; see the notes after them.", "values": {"electron_mass_mₑ": 7.0, "electron_masses_by_direction_mₑ": {"at 8° from [10−1]": 5.1, "along b": 6.0, "at 21° from the normal to the bc plane": 15}, "electron_density_of_states_mass_mₑ": 3.5, "effective_density_of_conduction_states_at_300_K_per_cm3": 1.6e+20, "conduction_bottom_at": "Γ", "distance_to_the_next_conduction_band_of_its_spin_eV": 0.0, "distance_to_the_conduction_bottom_of_the_other_spin_eV": 0.29, "hole_mass_mₑ": 8.2, "hole_masses_by_direction_mₑ": {"at 7° from a": 5.5, "along b": 8.8, "at 7° from the normal to the ab plane": 14}, "hole_density_of_states_mass_mₑ": 8.3, "effective_density_of_valence_states_at_300_K_per_cm3": 6e+20, "valence_top_at": "near k = (0.48, 0.28, −0.13)", "distance_to_the_next_valence_band_of_its_spin_eV": 0.0, "distance_to_the_valence_top_of_the_other_spin_eV": 0.04}, "structure": {"cell": {"a": 6.211, "b": 12.309, "c": 9.095, "beta": 106.15}, "sites": [["Tl", "4e", 0.3494, 0.1497, 0.634], ["Ni", "2a", 0, 0, 0], ["H", "4e", -0.004, 0.1867, 0.8566], ["H", "4e", 0.0704, 0.5964, 0.7701], ["H", "4e", 0.0885, 0.1243, 0.2463], ["H", "4e", 0.3181, 0.0913, 0.2139], ["H", "4e", 0.3212, 0.6433, 0.5254], ["H", "4e", 0.3399, 0.5565, 0.4054], ["S", "4e", 0.2661, 0.6346, 0.0925], ["O", "4e", 0.0278, 0.1114, 0.8333], ["O", "4e", 0.0532, 0.6743, 0.1186], ["O", "4e", 0.161, 0.1109, 0.1652], ["O", "4e", 0.2198, 0.5669, 0.9531], ["O", "4e", 0.3007, 0.5654, 0.5018], ["O", "4e", 0.3903, 0.5674, 0.2253], ["O", "4e", 0.4082, 0.7287, 0.0786]], "relaxed_in": "r²SCAN+U (U = 2.4 eV on Ni)", "starting_structure": "a calculated one from the Materials Project"}, "ground_state": {"method": "r²SCAN+U", "program": "dft", "energy_above_hull_meV_per_atom": 0, "magnetic_order": "ferromagnetic", "kind_of_order_is_decided_in_this_method": false}, "notes_on_the_results": {"notes": ["HSE06 puts the conduction bottom at zone-boundary point k = (0.5, 0, 0), so the electrons' masses may differ from these.", "HSE06 puts the valence top at zone-boundary point k = (0.5, 0, 0), so the holes' masses may differ from these.", "The remaining notes are on the crystal's structure and ground state.", "The magnetic order is undecided, since the lowest states are too close to rank with confidence.", "The gap depends on the order: in r²SCAN+U and on the same k-points, another state, with opposed spins and no net moment, has a gap that is 0.08 eV wider.", "The ground state's band edges weren't searched for again with spin–orbit coupling, so its gap with that may be too wide."], "on_the_method": {"known_error": "We have no test on magnets or on bands as narrow as its electrons' and holes', whose masses depend strongly on the functional and the U, and whose real carriers often hop as small polarons."}}, "run_times": {"this_property": ["r²SCAN+U single point with band energies, 8 runs (62 atoms, 60 k-points, spin-polarised): from 41 s (bands at 1 k-point) to 3.2 min (bands at 160 k-points) on 16 vCPUs (AMD EPYC), summing to 18 min.", "BoltzTraP2, band interpolation and Boltzmann transport (62 atoms, 28 bands, 470 irreducible k-points): 9 s on 4 vCPUs (AMD EPYC).", "Together these used 4.7 vCPU-hours."]}}